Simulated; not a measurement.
{"formula": "Ag3IrF8", "space_group": "C2", "property": "lattice thermal conductivity", "of": {"temperature_K": 300}, "method": {"name": "harmonic phonons by finite displacements in r²SCAN", "program": "Our DFT code for the forces and phonopy 4.13 for the interpolation, with our own scripts for the force constants and sums", "known_error": "In our tests of r²SCAN, 11 of 136 crystals with a measured structure had an imaginary mode, and in 7 crystals whose lowest mode was at 20i to 73i cm⁻¹, VASP's lay within 9 cm⁻¹ of it."}, "notes": ["The electrons are smeared by 0.15 eV, which weakens any anomaly that comes from the Fermi surface.", "The k-points can move a metal's low modes far: in our tests a denser mesh raised one by half in one metal, and made a large imaginary one real in another.", "The spectrum is that of this magnetic state, and weak moments that the real metal lacks could hide an instability.", "Wavevectors q are in the reciprocal axes of the conventional cell. After ≡ comes the shortest equivalent one.", "The values leave out spin–orbit coupling.", "The remaining notes are on the crystal's structure and ground state.", "Without a U, r²SCAN can turn an insulating oxide or halide with moments into a metal.", "The magnetic orders were compared without spin–orbit coupling, which is strong on Ir, and can change which is lowest.", "r²SCAN can give a metal moments that are too large, or that the real one lacks, and can choose the wrong order."], "caution": "Some of these results are doubtful; see the notes after them.", "structure": {"cell": {"a": 8.714, "b": 14.395, "c": 6.881, "beta": 124.66}, "sites": [["Ag", "2a", 0, 0, 0], ["Ag", "2a", 0, 0.4959, 0], ["Ag", "2b", 0, 0.3753, 0.5], ["Ag", "2b", 0, 0.8731, 0.5], ["Ag", "4c", 0.1772, 0.1014, 0.5059], ["Ir", "2a", 0, 0.247, 0], ["Ir", "2a", 0, 0.7545, 0], ["F", "4c", 0.0138, 0.2466, 0.2963], ["F", "4c", 0.0431, 0.7503, 0.3075], ["F", "4c", 0.0646, 0.9988, 0.7464], ["F", "4c", 0.0948, 0.4849, 0.366], ["F", "4c", 0.1755, 0.6539, 0.1105], ["F", "4c", 0.1772, 0.855, 0.123], ["F", "4c", 0.1794, 0.1482, 0.151], ["F", "4c", 0.1808, 0.3445, 0.1447]], "relaxed_in": "r²SCAN", "starting_structure": "a calculated one from the Alexandria database"}, "values": {"conductivity_W_per_m_K": null}, "ground_state": {"method": "r²SCAN", "program": "our DFT code", "energy_above_hull_meV_per_atom": 30, "magnetic_order": "ferrimagnetic", "kind_of_order_is_decided_in_this_method": false}, "notes_on_the_results": {"notes": ["No conductivity was calculated, since the Boltzmann equation needs every phonon to be real.", "The imaginary modes weren't calculated again with more k-points, although too few can make one where the bands are steep.", "There are imaginary modes at 6 of the 6 wavevectors that were calculated. The lowest calculated mode is 137i cm⁻¹ at the zone-boundary point q = (1, 0, 0) ≡ (0, 1, 0). It has 86% of its kinetic energy on F and 13% on Ag. F moves furthest. So in r²SCAN the crystal would distort at 0 K, but that functional can invent such a mode in a magnetic metal. In our test it gave a stable ferromagnet (hcp Co) a mode of about 250i cm⁻¹ in two codes, where PBEsol has a real one at 266 cm⁻¹.", "The remaining notes are on the crystal's structure and ground state.", "The crystal's relaxation began in space group C222 with 12 atoms in the primitive cell, and didn't keep that symmetry.", "The magnetic order is undecided, since the lowest states are too close to rank with confidence.", "Against the structure on which the magnetic orders were first compared, the lowest one's relaxation strains the crystal by up to 17.3% and shifts atoms by up to 1.16 Å.", "Relaxed from the crystal's structure, a start with parallel spins ends as low or lower, so the magnetic order is in doubt."]}, "run_times": {"this_property": ["Our DFT code, r²SCAN single point, 336 runs (spin-polarised): from 59 s (24 atoms, 128 k-points) to 6.5 min (48 atoms, 64 k-points) on 16 vCPUs, summing to 17 h.", "phonopy, phonon spectrum and thermal properties from given force constants (24 atoms): 4 s on 4 vCPUs (AMD EPYC).", "phonopy, phonon density of states from given force constants (24 atoms): 3 s on 4 vCPUs (AMD EPYC).", "Together these used 267 vCPU-hours."]}}